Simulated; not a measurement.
{"formula": "Sr2CoCmO6", "space_group": "P-1", "property": "relaxed structure and formation energy", "method": {"name": "r²SCAN+U (U = 2.3 eV on Co)", "program": "dft", "known_error": "On oxides and halides with a U in our tests, it missed measured formation enthalpies by 0.03 eV per atom and volumes by 1% on average."}, "notes": ["DFT took every step of the relaxation. No distortion of lower symmetry was looked for, except any that an order of spins or orbitals brings, so the crystal may be unstable against one.", "The values with spin–orbit coupling rest on a further run, with no atom moved and the spins started along c. All the others leave it out. With Pa to Cm we haven't tested the coupling's effect on the formation energy against measurement, and it can differ much between functionals and between programs.", "The hull is built from a list of measured and predicted phases of these elements, in the same method. Most of those were relaxed by a learned potential and then loosely by DFT, which in a few left the potential's cell as it was.", "The energies of the metals with a U, and of O₂, F₂ and Cl₂, each have a shift that is fitted to measured formation enthalpies.", "The density takes Cm's mass number as 247.", "A label such as O1 counts that element's sites, in the structure's order.", "Nearly all the compounds of Cm from which the hull is built are copies of like elements' compounds, so a missing competing phase is likelier than usual.", "Curium has no stable isotope, so this crystal is radioactive.", "Its gap is called direct or indirect in the zone of the magnetic cell, which is twice as large as the crystal's primitive cell and folds its bands.", "In our tests on oxides, the gap in r²SCAN with a U missed measured ones by 0.5 eV on average, and was about as often too wide as too narrow.", "r²SCAN+U can choose the wrong magnetic order, or give one to a crystal that really has none.", "With a U, an order of the d orbitals can distort a crystal far more than it really does."], "caution": "Some of these results are doubtful; see the notes after them.", "structure": {"cell": {"a": 5.612, "b": 5.721, "c": 5.791, "alpha": 91.28, "beta": 118.84, "gamma": 118.61}, "sites": [["Sr", "2i", 0.4886, 0.7479, 0.2345], ["Co", "1a", 0, 0, 0], ["Cm", "1g", 0, 0.5, 0.5], ["O", "2i", 0.0574, 0.2915, 0.7949], ["O", "2i", 0.0928, 0.831, 0.8126], ["O", "2i", 0.4973, 0.2655, 0.3181]], "relaxed_in": "r²SCAN+U (U = 2.3 eV on Co)", "before_relaxation": {"source": "a guess, made by putting other elements into another crystal's structure, with its cell estimated from like compounds, by learned potentials and a fit to DFT's volumes", "space_group": "Fm-3m", "cell": {"a": 8.024}, "sites": [["Sr", "8c", 0.25, 0.25, 0.25], ["Co", "4a", 0, 0, 0], ["Cm", "4b", 0.5, 0.5, 0.5], ["O", "24e", 0.2304, 0, 0]]}}, "values": {"formation_energy_eV_per_atom": -2.508, "energy_above_hull_meV_per_atom": 38, "band_gap_eV": 0.58, "gap_is_direct": false, "least_direct_gap_eV": 0.69, "density_g_per_cm3": 7.1, "volume_Å3_per_atom": 13.5, "magnetic_order": "antiferromagnetic", "kind_of_order_is_decided_in_this_method": false, "net_moment_μB_per_formula_unit": 0.0, "formation_energy_with_spin_orbit_eV_per_atom": -2.548, "band_gap_with_spin_orbit_eV": 0.62, "dimensions_of_bonding": 3, "is_polar": false, "nearest_neighbours_Å": {"Co–O": 1.83, "Cm–O": 2.08, "Sr–O": 2.56}, "neighbours": {"Sr": "12 O at 2.56 to 3.24 Å [distorted SrO₁₂ cuboctahedron]", "Co": "6 O (2 at 1.83, 2 at 2.06 and 2 at 2.08 Å, the nearest two 180° apart) [CoO₆ octahedron, uneven bonds]", "Cm": "6 O (2 at 2.08, 2 at 2.09 and 2 at 2.26 Å) [CmO₆ octahedron, angles 87 to 93°]", "O1": "1 Co at 2.06 Å, 1 Cm at 2.09 Å and 4 Sr (3 at 2.62 to 2.88 and 1 at 3.23 Å)", "O2": "1 Co at 1.83 Å, 1 Cm at 2.26 Å and 4 Sr (2 at 2.57 to 2.64 and 2 at 3.22 to 3.23 Å)", "O3": "1 Cm at 2.08 Å, 1 Co at 2.08 Å and 3 Sr (1 at 2.56, 1 at 2.83 and 1 at 2.96 Å)"}, "shortest_distances_of_other_pairs_Å": {"Sr–Co": 3.42, "Sr–Cm": 3.51, "Sr–Sr": 3.97}, "lowest_mixture_of_other_formulas": [{"formula": "Sr6Co5O15", "space_group": "R3", "share_of_atoms": 0.52, "formation_energy_eV_per_atom": -2.112, "structure_is_from": "the Materials Project"}, {"formula": "SrCmO3", "space_group": "Pnma", "share_of_atoms": 0.3, "formation_energy_eV_per_atom": -3.138, "structure_is_by_analogy": true}, {"formula": "CmO2", "space_group": "Fm-3m", "share_of_atoms": 0.12, "formation_energy_eV_per_atom": -3.125}, {"formula": "SrO2", "space_group": "C2/c", "share_of_atoms": 0.06, "formation_energy_eV_per_atom": -2.196, "structure_is_from": "OQMD"}], "energy_above_that_mixture_meV_per_atom": 38}, "notes_on_the_results": {"notes": ["One compound that might be among its lowest competing phases, Co₃Cm₄O₁₀ (structure by analogy, space group P2_1/c, with 68 atoms in its primitive cell), went uncalculated, so the energy above the hull may be too low.", "The crystal's relaxation began in space group Fm-3m with 10 atoms in the primitive cell, and didn't keep that symmetry.", "Through its 12 O, Sr shares faces with 6 Sr, 4 Co and 4 Cm, and corners with 12 Sr. Through its 6 O, Co shares faces with 8 Sr, and corners with 6 Cm. Through its 6 O, Cm shares faces with 8 Sr, and corners with 6 Co.", "The formation energy is relative to fcc Sr (ferromagnetic in r²SCAN, unlike the real metal; the moments lower that metal by about 8 meV per Sr atom), Co's fitted energy, antiferromagnetic distorted double hcp Cm and O₂'s fitted energy.", "The SrO₂ in the mixture lies 9 meV per atom below a measured form, which is in space group I4/mmm (COD 1010114).", "Another structure of this formula, one built by analogy with a form of Sr₂CeCoO₆, in space group I4/mmm, lies 25 meV per atom above the crystal.", "The magnetic order is undecided, since the states that were compared may fill their orbitals differently.", "Against the structure on which the magnetic orders were first compared, the lowest one's relaxation strains the crystal by up to 2.6% and shifts atoms by up to 0.42 Å.", "Occupations of the d shells' natural orbitals, out of 1 for each spin, with U = 2.3 eV on Co: Co, majority 1.00 × 3, 0.96, 0.93 and minority 1.00, 0.43, 0.21, 0.20, 0.19.", "The electrons with a U may settle in several states, and this is the lowest that a search found in this cell. The orbitals with a U have less symmetry than the starting structure, and the atoms were free to follow."]}, "run_times": {"relaxation_and_ground_state": ["r²SCAN+U single point, 33 runs (spin-polarised): from 20 s (10 atoms, 4×4×4 k-mesh) to 5.0 min (20 atoms, 108 k-points, light settings) on 4 vCPUs (Intel Xeon), summing to 52 min.", "r²SCAN+U single point, 40 runs (spin-polarised): from 25 s to 7.2 min (both of those: 20 atoms, 108 k-points, light settings) on 16 vCPUs, summing to 68 min.", "r²SCAN+U single point, 2 runs (40 atoms, spin-polarised, light settings): 4.8 min (72 k-points) and 7.8 min (60 k-points) on 32 vCPUs (Intel Xeon).", "r²SCAN+U search for the lowest filling of the orbitals, 7 runs (spin-polarised, light settings): from 55 s to 2.9 min (both of those: 20 atoms, 12 k-points) on 4 vCPUs (Intel Xeon), summing to 10 min.", "r²SCAN+U relaxation, 18 runs (spin-polarised): from 36 s (10 atoms, 7×7×7 k-mesh, 6 steps) to 28 min (20 atoms, 150 k-points, 28 steps) on 16 vCPUs, summing to 2.4 h.", "r²SCAN+U relaxation (20 atoms, 150 k-points, spin-polarised, 12 steps): 31 min on 32 vCPUs (Intel Xeon).", "r²SCAN+U relaxation, unconverged, 3 runs (spin-polarised, 30 steps): from 5.4 min to 69 min (both of those: 10 atoms, 7×7×7 k-mesh) on 16 vCPUs, summing to 1.9 h.", "r²SCAN+U relaxation, stopped by an error (10 atoms, 320 k-points, spin-polarised, 30 steps): 14 min on 16 vCPUs (Intel Xeon).", "r²SCAN+U relaxation, with its SCF unconverged (10 atoms, 7×7×7 k-mesh, spin-polarised, 11 steps): 13 min on 16 vCPUs (Intel Xeon).", "r²SCAN+U single point with band energies, 3 runs (20 atoms, spin-polarised): from 38 s (48 k-points, bands at 12 k-points) to 2.7 min (150 k-points, bands at 260 k-points) on 16 vCPUs (Intel Xeon), summing to 5.2 min.", "r²SCAN+U+SOC single point with band energies (20 atoms, 48 k-points, bands at 12 k-points): 2.2 min on 16 vCPUs (AMD EPYC).", "Together these used 125 vCPU-hours."]}}